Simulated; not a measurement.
{"formula": "Na2Li(NH2)3", "space_group": "P4_2/m", "property": "orbital make-up of the electronic states", "method": {"name": "r²SCAN, with Löwdin's projections of the states", "program": "our DFT code", "known_error": "In our tests on 61 crystals, our DFT code and VASP agreed within 0.05 eV on a centre and 1 point on a share nine times in ten, but another choice of orbitals often changes a share by 10 to 60% of itself, and typically moves a centre by 0.1 eV, or by 0.3 for an early metal's d and 0.7 for a metal's p."}, "notes": ["Our DFT code projects the states on free atoms' orbitals, made orthogonal by Löwdin's method, and our own script averages over energy, so counts and shares are approximate.", "A shell's centre is the mean energy of the middle 80% of its filled states, over all its element's atoms, and its marks are the means around their 10% and 90% points. Its count includes its share of the bonds, so a formally empty shell has one too.", "What a shell has below the lowest energy that is counted, as in the 2s bands of N, O and F, is left out, so its count can be short.", "Energies are from the valence-band top, and states are counted down to −12 eV. A shell may have gaps between its marks, so its centre is a mean and needn't be a level. Weight in a distant band can pull a mark far out, and the centre too.", "The shares of the highest filled and the lowest empty state are means over any states that are degenerate with them. Those within 0.3 eV can differ, since a flatter band nearby can outweigh that state.", "The remaining notes are on the crystal's structure and ground state.", "The gap in r²SCAN is typically 20 to 30% too narrow, by our tests."], "caution": "Some of these results are doubtful; see the notes after them.", "values": {"filled_shells": {"N 2p": {"electrons_per_atom": 4.5, "centre_eV": -2.59, "lower_mark_eV": -6.3, "upper_mark_eV": -0.2}, "H 1s": {"electrons_per_atom": 0.4, "centre_eV": -5.83, "lower_mark_eV": -6.7, "upper_mark_eV": -3.1}}, "shares_within_0.3_eV_of_the_valence_band_top_percent": {"N 2p": 96, "the rest": 4}, "shares_within_0.3_eV_of_the_conduction_band_bottom_percent": {"H 1s": 15, "N 2p": 8, "the rest": 77}, "shares_of_the_highest_filled_state_percent": {"N 2p": 97, "the rest": 3}, "shares_of_the_lowest_empty_state_percent": {"H 1s": 14, "N 2p": 5, "the rest": 81}}, "structure": {"cell": {"a": 6.2, "c": 10.866}, "sites": [["Na", "2a", 0, 0, 0], ["Na", "2f", 0.5, 0.5, 0.25], ["Na", "4i", 0, 0.5, 0.1425], ["Li", "4j", 0.3578, 0.3473, 0], ["N", "4j", 0.2742, 0.6607, 0], ["N", "8k", 0.2015, 0.7236, 0.3389], ["H", "8k", 0.0557, 0.6554, 0.3586], ["H", "8k", 0.1652, 0.1627, 0.2266], ["H", "8k", 0.2432, 0.3082, 0.4263]], "relaxed_in": "r²SCAN", "starting_structure": "a calculated one from the Materials Project"}, "ground_state": {"method": "r²SCAN", "program": "our DFT code", "energy_above_hull_meV_per_atom": 0, "magnetic_order": "none"}, "notes_on_the_results": {"notes": ["The rest of the states lies in shells that aren't named, such as most elements' outer s, or in no orbital, as between the atoms. At the conduction-band bottom it is so large that the named shells are a poor description. Most metals' empty p shells aren't projected on, so their neighbours' counts and shares take in part of that weight."]}, "run_times": {"this_property": ["Our DFT code, r²SCAN single point with density of states (48 atoms, 48 k-points, 405-point k-mesh for the density of states): 23 s on 16 vCPUs (AMD EPYC)."]}}